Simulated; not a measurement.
{"property": "hyperfine couplings of a paramagnetic defect, as ESR and ENDOR would see them", "host": "wurtzite AlN", "formula": "AlN", "defect": "Li on a site of Al next to Ti on a site of Al", "symbol": "Li_Al–Ti_Al", "charge": 0, "spin_S": "1/2", "method": "Every coupling is calculated by DFT, and not measured, in the plane-wave PAW program VASP 6.6.1 (a patched build), with the tensors as in Szász, Hornos, Marsman and Gali (Phys. Rev. B 88, 075202). Each is under its method's name: the screened hybrid HSE06; DD-PBE0, an unscreened hybrid with a share of 1/ε∞ = 0.236 of exact exchange (with ε∞ from r²SCAN in our DFT code); the meta-GGA r²SCAN; or the GGA PBEsol. With less exact exchange a trapped carrier tends to spread further. The cell has 160 sites, on r²SCAN's lattice from our DFT code, with the Γ point alone, a cutoff of 435 eV and the PAW files Al_GW, Li_sv_GW, N and Ti_sv. The starting structure and the spin came from an earlier search over sites, shapes and spins, in r²SCAN and HSE06 in our DFT code. HSE06 relaxed it at that spin, aiming at forces under 0.05 eV/Å. Each method was then made self-consistent at that one structure and spin, from HSE06's orbitals. To show the one k-point's error, which is probably smaller in the hybrids, PBEsol was also run on a 2×2×2 Monkhorst–Pack mesh. The contact term includes VASP's perturbative term for the core's polarisation at N and Ti, which VASP finds with a GGA's potential in every method. It leaves out the frozen core's polarisation at Al. The calculation is scalar-relativistic, with no spin–orbit coupling, and so has no g shift and no orbital term. It has no vibrations either. Nuclear spins, moments and abundances are from EasySpin's table, after Stone (IAEA INDC(NDS)-0658 and 0650).", "lab_check": "For nuclei other than transition-metal guests' own, the method passed its check against 73 measured couplings of 45 centres: HSE06's median error in a coupling's size was 7%, with 65 within 30%. DD-PBE0's was 7%, r²SCAN's 10% and PBEsol's 19%. HSE06's median error in 16 measured quadrupole couplings' sizes was 8%, and 58 of 71 centres had the point group of their source's model. Signs weren't checked, and many of the measured values were read from abstracts or from others' tables. Another 8 measured centres have no finished calculation.", "known_error": "In tests in HSE06 on a few centres, the largest coupling of the atom with the most spin changed by up to 7% in a cell twice as large (5 centres, in SiC, AlN, Si₃N₄ and HfO₂), by up to 3% with a higher cutoff and finer grids (9 centres), and by under 1% when relaxed further (10). In the first two of those tests, weaker couplings changed by up to 11% and 6%. All of those were at the Γ point. For five more centres in smaller cells of InGaZnO₄, In₂O₃ and ZnO, three of them at a mean-value point, the higher cutoff and finer grids changed none by over 4%. In narrower gaps the spin reaches further, and the errors are larger: for Se⁺ in Si, in PBEsol, 512 sites on a mesh changed the nearest Si's coupling by about 20%, and a weaker one by over a factor of two. Each PAW file was tested on a few small radicals or free ions, against all-electron X2C in PySCF in the same functional, with the coupling's operator by our own code. Each isotope below has VASP's error in a for the worst test with s-like spin, and for the worst with pure p or d spin, whose a comes from polarisation alone, where there was such a test. Those errors are percentages of the all-electron HSE06 value, and a positive one lies on the side away from zero. With p or d spin, much of r²SCAN's and PBEsol's difference from HSE06 in a is this error in the core's treatment, so b and the atoms' spins compare the functionals more fairly. The field gradients weren't tested in that way. Quadrupole couplings of B, Zn, Ga, Ge and In may be somewhat off. Searching 61 defects again, with three times the random moves, found a lower state at 7 of their 183 stable charges (4%).", "definitions": "Couplings are for H = S·A·I, with the state's whole spin S, and include the sign of the isotope's magnetic moment. The isotropic part a is the contact term. The axial part b is half of the dipolar principal value of largest size, so an axial tensor has a + 2b along its axis and a − b across it. At g = 2, 28.0 MHz splits a line by 1 mT. Vzz is the electric field gradient's principal value of largest size, and η is |Vxx − Vyy|/|Vzz|. In the methods other than HSE06, b and Vzz are from the principal values whose axes lie nearest to HSE06's. An atom's spin is the net spin, in electrons, of all the space that is nearer to it than to any other atom, so a vacancy's is shared among its neighbours. The parts by angular momentum are those within its PAW sphere, which misses much of a diffuse orbital and can take in some of a neighbour's. Places are in Å from the defect's middle. They and the axes are in the Cartesian frame of the primitive cell below. A small v is a vacancy.", "notes": ["The quadrupole coupling of Al may be somewhat too small, through its PAW file.", "The quadrupole coupling of Li may be somewhat too large. "], "structure_in_HSE06": {"in_words": "One Ti lies on a 4-fold site of Al, with 4 N at 1.84 to 1.93 Å. One Li lies on a 4-fold site of Al, with 4 N at 1.94 to 2.34 Å. Those two atoms are 2.93 Å apart.", "atoms_as_element_x_y_z_spin": ["Ti -0.79 -0.46 -1.15 0.00", "Li 0.79 0.46 1.15 0.02", "N -0.90 -0.52 0.69 0.01", "N -2.38 0.47 -1.74 0.00", "N -0.78 -2.30 -1.74 0.00", "N 0.81 0.46 -1.72 0.00", "N 2.42 -0.52 0.76 0.04", "N 0.77 2.36 0.76 0.04", "N 0.77 0.44 3.49 0.75"]}, "spin_on_all_atoms_by_element": {"HSE06": {"Al": 0.0, "Li": 0.02, "N": 0.97, "Ti": 0.0}, "DD-PBE0": {"Al": 0.0, "Li": 0.02, "N": 0.97, "Ti": 0.0}, "r²SCAN": {"Al": 0.0, "Li": 0.02, "N": 0.98, "Ti": 0.0}, "PBEsol": {"Al": 0.02, "Li": 0.02, "N": 0.95, "Ti": 0.0}, "PBEsol on the mesh": {"Al": 0.02, "Li": 0.02, "N": 0.95, "Ti": 0.0}}, "isotopes": {"⁷Li": {"I": "3/2", "γ/2π_MHz/T": 16.548, "Q_barn": -0.04, "natural_abundance_percent": 92.41, "tests_on_radicals": {"with s-like spin": {"all_electron_a_in_HSE06_MHz": 385, "VASP's_error_percent": {"HSE06": -5, "r²SCAN": -7, "PBEsol": -4}}}}, "⁴⁷Ti": {"I": "5/2", "γ/2π_MHz/T": -2.404, "Q_barn": 0.302, "natural_abundance_percent": 7.44, "tests_on_radicals": {"with pure d spin": {"all_electron_a_in_HSE06_MHz": 54.8, "VASP's_error_percent": {"HSE06": 21, "r²SCAN": -7}}, "with s-like spin": {"all_electron_a_in_HSE06_MHz": -40.1, "VASP's_error_percent": {"HSE06": -18, "r²SCAN": 28, "PBEsol": -20}}, "VASP's_error_in_b_in_HSE06_percent": 6}}, "¹⁴N": {"I": "1", "γ/2π_MHz/T": 3.078, "Q_barn": 0.02044, "natural_abundance_percent": 99.632, "tests_on_radicals": {"with s-like spin": {"all_electron_a_in_HSE06_MHz": 127, "VASP's_error_percent": {"HSE06": 2, "r²SCAN": 13, "PBEsol": 5}}, "with pure p spin": {"all_electron_a_in_HSE06_MHz": 26.2, "VASP's_error_percent": {"HSE06": 6, "r²SCAN": 67, "PBEsol": 22}}, "VASP's_error_in_b_in_HSE06_percent": 3}}, "²⁷Al": {"I": "5/2", "γ/2π_MHz/T": 11.103, "Q_barn": 0.1466, "natural_abundance_percent": 100.0, "tests_on_radicals": {"with s-like spin": {"all_electron_a_in_HSE06_MHz": 640, "VASP's_error_percent": {"HSE06": -1, "r²SCAN": -5, "PBEsol": 0}}, "with pure p spin": {"all_electron_a_in_HSE06_MHz": -118, "VASP's_error_percent": {"HSE06": 4, "r²SCAN": 11, "PBEsol": -4}}, "VASP's_error_in_b_in_HSE06_percent": 0}}}, "about_the_shells": "No symmetry was imposed on the runs. The approximate point group has those of the crystal's operations that keep the nearby atoms within 0.07 Å (0.2 Å in a flexible network, if its bonds match), and the main spins and their couplings within 15%, in HSE06 or on a mesh if one was run. Spins and tensors are averaged over it, since the supercell and its k-point often have less symmetry than the defect. Where they split like nuclei by more than that, the group found is too low. A shell is the nuclei of one element that lie about as far from the defect's middle and whose principal values match within about 5% of the largest, by symmetry or by chance. Its values are their mean, and its place, neighbours and axis are those of one of them. Only the defect's own atoms, those with the most spin and the most strongly coupled are given, and none that lies nearly as close to the defect's image in the next cell. The values are for one frozen structure, whose spin can be gathered on fewer atoms than ESR finds. A real centre that hops or tunnels between like distortions shows their average, and one on another of the host's sites may differ.", "approximate_point_group": "Cs", "shells": [{"nucleus": "⁷Li", "count": 1, "role": "the defect's own", "place_Å": "0.79 0.46 1.15", "from_the_nearest_atom_with_the_most_spin_Å": 2.34, "neighbours": "4 N at 1.94 to 2.34 Å", "spin_on_each_atom": {"HSE06": 0.024, "DD-PBE0": 0.024, "r²SCAN": 0.021, "PBEsol": 0.024, "PBEsol on the mesh": 0.024}, "spin_in_its_sphere_in_HSE06": {"s": -0.001, "p": 0.002}, "isotropic_a_MHz": {"HSE06": -7.33, "DD-PBE0": -7.36, "PBEsol": -2.99, "PBEsol on the mesh": -2.91}, "axial_b_MHz": {"HSE06": 2.8, "DD-PBE0": 2.78, "r²SCAN": 2.47, "PBEsol": 1.86, "PBEsol on the mesh": 1.89}, "principal_values_in_HSE06_MHz": [-10.3, -9.95, -1.72], "axis_of_b_in_HSE06": "-0.06 -0.03 1.00", "quadrupole_coupling_eQVzz/h_MHz": {"HSE06": -0.37, "DD-PBE0": -0.37, "r²SCAN": -0.36, "PBEsol": -0.3, "PBEsol on the mesh": -0.3}, "η_in_HSE06": 0.48}, {"nucleus": "⁴⁷Ti", "count": 1, "role": "the defect's own", "place_Å": "-0.79 -0.46 -1.15", "from_the_nearest_atom_with_the_most_spin_Å": 4.97, "neighbours": "4 N at 1.84 to 1.93 Å", "spin_on_each_atom": {"HSE06": 0.002, "DD-PBE0": 0.002, "r²SCAN": 0.002, "PBEsol": 0.002, "PBEsol on the mesh": 0.002}, "spin_in_its_sphere_in_HSE06": {"d": 0.002}, "isotropic_a_MHz": {"HSE06": -0.66, "DD-PBE0": -0.67, "r²SCAN": -0.91, "PBEsol": -0.79, "PBEsol on the mesh": -1.08}, "core's_part_of_a_in_HSE06_MHz": 0.08, "axial_b_MHz": {"HSE06": -0.1, "DD-PBE0": -0.1, "r²SCAN": -0.12, "PBEsol": -0.14, "PBEsol on the mesh": -0.13}, "principal_values_in_HSE06_MHz": [-0.86, -0.58, -0.54], "axis_of_b_in_HSE06": "-0.38 -0.22 0.90", "quadrupole_coupling_eQVzz/h_MHz": {"HSE06": -12.8, "DD-PBE0": -12.8, "r²SCAN": -12.4, "PBEsol": -12.7, "PBEsol on the mesh": -12.5}, "η_in_HSE06": 0.11}, {"nucleus": "¹⁴N", "count": 1, "role": "the one with the most spin in HSE06", "place_Å": "0.77 0.44 3.49", "neighbours": "3 Al at 1.89 Å and 1 Li at 2.34 Å", "spin_on_each_atom": {"HSE06": 0.748, "DD-PBE0": 0.744, "r²SCAN": 0.683, "PBEsol": 0.546, "PBEsol on the mesh": 0.552}, "spin_in_its_sphere_in_HSE06": {"s": 0.017, "p": 0.489}, "isotropic_a_MHz": {"HSE06": 21.5, "DD-PBE0": 20.9, "r²SCAN": 40.7, "PBEsol": 13.5, "PBEsol on the mesh": 13.8}, "core's_part_of_a_in_HSE06_MHz": -34.4, "axial_b_MHz": {"HSE06": 34.9, "DD-PBE0": 34.8, "r²SCAN": 32.6, "PBEsol": 25.3, "PBEsol on the mesh": 25.6}, "principal_values_in_HSE06_MHz": [91.3, -13.4, -13.4], "axis_of_b_in_HSE06": "-0.01 -0.01 1.00", "quadrupole_coupling_eQVzz/h_MHz": {"HSE06": 5.48, "DD-PBE0": 5.46, "r²SCAN": 4.98, "PBEsol": 3.87, "PBEsol on the mesh": 3.9}, "η_in_HSE06": 0.0}, {"nucleus": "²⁷Al", "count": 1, "place_Å": "-0.84 -0.48 3.85", "from_the_nearest_atom_with_the_most_spin_Å": 1.89, "neighbours": "4 N at 1.87 to 1.90 Å", "spin_on_each_atom": {"HSE06": -0.001, "DD-PBE0": -0.001, "r²SCAN": -0.002, "PBEsol": 0.002, "PBEsol on the mesh": 0.002}, "spin_in_its_sphere_in_HSE06": {"s": -0.003, "p": -0.005, "d": 0.004}, "isotropic_a_MHz": {"HSE06": -27.2, "DD-PBE0": -27.0, "r²SCAN": -26.1, "PBEsol": -19.4, "PBEsol on the mesh": -19.5}, "axial_b_MHz": {"HSE06": 1.16, "DD-PBE0": 1.16, "r²SCAN": 0.89, "PBEsol": 0.9, "PBEsol on the mesh": 0.93}, "principal_values_in_HSE06_MHz": [-28.8, -28.0, -24.9], "axis_of_b_in_HSE06": "0.87 0.50 -0.02", "quadrupole_coupling_eQVzz/h_MHz": {"HSE06": 4.52, "DD-PBE0": 4.52, "r²SCAN": 4.23, "PBEsol": 4.12, "PBEsol on the mesh": 4.1}, "η_in_HSE06": 0.23}, {"nucleus": "²⁷Al", "count": 2, "place_Å": "2.38 -0.48 3.83", "from_the_nearest_atom_with_the_most_spin_Å": 1.89, "neighbours": "4 N at 1.87 to 1.91 Å", "spin_on_each_atom": {"HSE06": -0.003, "DD-PBE0": -0.003, "r²SCAN": -0.005, "PBEsol": -0.001, "PBEsol on the mesh": -0.001}, "spin_in_its_sphere_in_HSE06": {"s": -0.003, "p": -0.005, "d": 0.003}, "isotropic_a_MHz": {"HSE06": -27.0, "DD-PBE0": -26.8, "r²SCAN": -25.8, "PBEsol": -19.4, "PBEsol on the mesh": -19.4}, "axial_b_MHz": {"HSE06": 1.0, "DD-PBE0": 1.0, "r²SCAN": 0.71, "PBEsol": 0.67, "PBEsol on the mesh": 0.7}, "principal_values_in_HSE06_MHz": [-28.4, -27.5, -25.0], "axis_of_b_in_HSE06": "0.87 -0.49 0.03", "quadrupole_coupling_eQVzz/h_MHz": {"HSE06": 5.39, "DD-PBE0": 5.39, "r²SCAN": 5.16, "PBEsol": 5.11, "PBEsol on the mesh": 5.09}, "η_in_HSE06": 0.41}, {"nucleus": "¹⁴N", "count": 1, "place_Å": "-0.79 -0.46 5.74", "from_the_nearest_atom_with_the_most_spin_Å": 2.89, "neighbours": "4 Al at 1.89 to 1.90 Å", "spin_on_each_atom": {"HSE06": 0.043, "DD-PBE0": 0.043, "r²SCAN": 0.047, "PBEsol": 0.05, "PBEsol on the mesh": 0.05}, "spin_in_its_sphere_in_HSE06": {"s": 0.002, "p": 0.032}, "isotropic_a_MHz": {"HSE06": 3.6, "DD-PBE0": 3.53, "r²SCAN": 4.43, "PBEsol": 2.48, "PBEsol on the mesh": 2.32}, "core's_part_of_a_in_HSE06_MHz": -2.33, "axial_b_MHz": {"HSE06": 2.51, "DD-PBE0": 2.52, "r²SCAN": 2.71, "PBEsol": 2.68, "PBEsol on the mesh": 2.67}, "principal_values_in_HSE06_MHz": [8.62, 1.11, 1.06], "axis_of_b_in_HSE06": "-0.51 -0.30 0.81", "quadrupole_coupling_eQVzz/h_MHz": {"HSE06": 0.2, "DD-PBE0": 0.2, "r²SCAN": 0.21, "PBEsol": 0.23, "PBEsol on the mesh": 0.2}, "η_in_HSE06": 0.28}, {"nucleus": "¹⁴N", "count": 2, "place_Å": "2.33 -0.45 5.74", "from_the_nearest_atom_with_the_most_spin_Å": 2.88, "neighbours": "4 Al at 1.89 to 1.91 Å", "spin_on_each_atom": {"HSE06": 0.042, "DD-PBE0": 0.043, "r²SCAN": 0.046, "PBEsol": 0.049, "PBEsol on the mesh": 0.048}, "spin_in_its_sphere_in_HSE06": {"s": 0.002, "p": 0.032}, "isotropic_a_MHz": {"HSE06": 3.59, "DD-PBE0": 3.52, "r²SCAN": 4.34, "PBEsol": 2.4, "PBEsol on the mesh": 2.23}, "core's_part_of_a_in_HSE06_MHz": -2.29, "axial_b_MHz": {"HSE06": 2.47, "DD-PBE0": 2.48, "r²SCAN": 2.64, "PBEsol": 2.59, "PBEsol on the mesh": 2.56}, "principal_values_in_HSE06_MHz": [8.52, 1.14, 1.1], "axis_of_b_in_HSE06": "0.50 -0.29 0.81", "quadrupole_coupling_eQVzz/h_MHz": {"HSE06": 0.2, "DD-PBE0": 0.2, "r²SCAN": 0.21, "PBEsol": 0.23, "PBEsol on the mesh": 0.19}, "η_in_HSE06": 0.43}, {"nucleus": "¹⁴N", "count": 2, "place_Å": "2.42 -0.52 0.76", "from_the_nearest_atom_with_the_most_spin_Å": 3.33, "neighbours": "3 Al at 1.82 to 1.84 Å and 1 Li at 1.94 Å", "spin_on_each_atom": {"HSE06": 0.036, "DD-PBE0": 0.036, "r²SCAN": 0.055, "PBEsol": 0.081, "PBEsol on the mesh": 0.08}, "spin_in_its_sphere_in_HSE06": {"s": 0.002, "p": 0.026}, "isotropic_a_MHz": {"HSE06": 3.17, "DD-PBE0": 3.13, "r²SCAN": 4.91, "PBEsol": 3.53, "PBEsol on the mesh": 3.54}, "core's_part_of_a_in_HSE06_MHz": -1.81, "axial_b_MHz": {"HSE06": 1.95, "DD-PBE0": 1.98, "r²SCAN": 2.86, "PBEsol": 3.91, "PBEsol on the mesh": 3.87}, "principal_values_in_HSE06_MHz": [7.07, 1.22, 1.21], "axis_of_b_in_HSE06": "-0.63 0.33 0.71", "quadrupole_coupling_eQVzz/h_MHz": {"HSE06": -0.53, "DD-PBE0": -0.53, "r²SCAN": -0.45, "PBEsol": -0.37, "PBEsol on the mesh": -0.38}, "η_in_HSE06": 0.99}], "agreement_between_methods": {"about": "Each is against HSE06. The overlap is 1 − Σ|s − s′|/Σ(|s| + |s′|) over all atoms, and is 1 where their spins are the same. The counts and the mean are over the shells above that have a principal value of 5 MHz or more in HSE06, and the mean is of the changes' sizes, in the principal value whose axis lies nearest to that of HSE06's largest. DD-PBE0 has nearly HSE06's share of exact exchange in this host, so their agreement is little test.", "DD-PBE0": {"overlap_of_the_atoms'_spins": 1.0, "shells_with_the_same_sign_of_a": "7 of 7", "same_strongest_shell": true, "mean_change_in_the_largest_principal_value_percent": 1}, "r²SCAN": {"overlap_of_the_atoms'_spins": 0.93, "shells_with_the_same_sign_of_a": "6 of 6", "same_strongest_shell": true, "mean_change_in_the_largest_principal_value_percent": 17}, "PBEsol": {"overlap_of_the_atoms'_spins": 0.8, "shells_with_the_same_sign_of_a": "7 of 7", "same_strongest_shell": true, "mean_change_in_the_largest_principal_value_percent": 31}}, "host_crystal": {"space_group": "P6_3mc", "primitive_cell_Å": ["3.1071 0.0000 0.0000", "-1.5536 2.6908 0.0000", "0.0000 0.0000 4.9789"], "supercell_matrix": [[-4, 0, 0], [1, -2, 2], [2, 5, 0]], "nearest_image_Å": 12.4}, "run_times": ["a rough start in PBEsol or PBEsol+U, an HSE06 relaxation, and the couplings in HSE06 and then in the three other methods, and in PBEsol on a mesh, in VASP (160 atoms): 3,881 s on 16 vCPUs (AMD EPYC)."]}